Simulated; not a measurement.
{"formula": "Sc0.875Bi0.125VO4", "space_group": "I4_1/amd", "property": "random alloy", "of": {"alloy": "Sc1-xBixVO4", "x": 0.125}, "method": {"name": "r²SCAN on a special quasirandom cell of 96 atoms, at 0 K and without the entropy of mixing; the gap is HSE06's without spin–orbit coupling, self-consistent on one k-point, plus what a dense mesh adds in the end members, and with degenerate band edges averaged", "program": "The DFT code, and icet 4.0 for the arrangement", "known_error": "In our tests on 25 oxides of early transition metals to which it gave 2 to 4 eV, HSE06 missed the measured gap, mostly an edge of absorption, by 0.4 eV on average, and was usually too wide."}, "notes": ["In our tests two codes' mixing energies differed by up to 1.3 meV per atom, which here would be 0.07 eV in the interaction parameter.", "The cell holds only 2 Bi atoms, so it is a rough stand-in for a random alloy.", "The distances are means over each shared site's 8 nearest atoms.", "Our list of phases has no other structure of this formula, so none was compared."], "caution": "Some of these results are doubtful; see the notes after them.", "values": {"band_gap_eV": 3.74, "band_gap_with_spin_orbit_eV": 3.74, "gap_type": null, "bowing_at_this_x_eV": null, "end_members_gaps_in_this_structure_eV": {"ScVO4": 4.16, "BiVO4": 3.75}, "mixing_energy_meV_per_atom": 9.0, "interaction_parameter_eV_per_shared_site": 0.496, "formation_energy_eV_per_atom": -3.001, "density_g_per_cm3": 4.15, "volume_Å3_per_atom": 12.04, "volume_above_vegards_law_percent": 0.1, "mean_nearest_neighbour_distances_Å": {"Sc–O": 2.26, "Bi–O": 2.4}}, "structure": {"origin_choice": 2, "cell": {"a": 6.847, "c": 6.161}, "sites": [[{"Sc": 0.875, "Bi": 0.125}, "4a", 0, 0.75, 0.125], ["V", "4b", 0, 0.25, 0.375], ["O", "16h", 0, 0.0587, 0.1983]], "relaxed_in": "r²SCAN", "starting_structure": "one between the relaxed ScVO4 and BiVO4, both begun in the structure of ScVO4, which is a measured one from the Crystallography Open Database"}, "ground_state": {"method": "r²SCAN", "program": "dft", "energy_above_hull_meV_per_atom": 9}, "notes_on_the_results": {"notes": ["The valence top has only 0% of its weight at Γ, unlike an end member's, so the gap counts as neither direct nor indirect. It may be narrower in a larger cell.", "The bowing has no value, since a band edge is unlike the end members'. Taken as they stand, the gaps would give 4.93 eV.", "That figure is of the gap at Γ, which is 4.16 eV in ScVO4 and 5.10 in BiVO4.", "The structure is the supercell's average, in ScVO4's symmetry, and the atoms lie up to 0.20 Å from its sites. A learned potential took the relaxation's first steps, and DFT finished it.", "The formation energy is relative to hcp Sc (ferromagnetic in r²SCAN, unlike the real metal; the moments lower it by about 40 meV per atom), rhombohedral Bi, bcc V and O₂ molecules."]}, "run_times": {"this_property": ["r²SCAN single point, 7 runs (12 atoms): from 6 s (4×4×4 k-mesh, spin-polarised) to 9 s (256 k-points) on 4 vCPUs, summing to 49 s.", "r²SCAN relaxation, 4 runs (12 atoms): from 6 s (4×4×4 k-mesh, 2 steps) to 10 s (72 k-points, 7 steps) on 4 vCPUs, summing to 36 s.", "r²SCAN relaxation (96 atoms, 2×2×2 k-mesh, 5 steps): 79 s on 16 vCPUs (AMD EPYC).", "r²SCAN single point with band energies, 8 runs: from 5 s (12 atoms, 2×2×2 k-mesh, bands at 2 k-points) to 32 s (96 atoms, 1 k-point, bands at 1 k-point) on 4 vCPUs, summing to 84 s.", "The learned potential PET-OMat, first guess at the structure, which DFT may not use (12 atoms): 17 s on 4 vCPUs (AMD EPYC).", "The learned potential PET-MAD, relaxations of the shaken end members, with the choice of their supercell (96 atoms): 62 s on 4 vCPUs (AMD EPYC).", "HSE06 single point with band energies, 4 runs (12 atoms, bands at 2 k-points): from 11 s (32 k-points) to 41 s (4×4×4 k-mesh) on 16 vCPUs (AMD EPYC), summing to 1.8 min.", "icet and the learned potential PET-MAD, search for a special quasirandom structure, and its relaxation to start DFT from (96 atoms): 94 s on 4 vCPUs (AMD EPYC).", "r²SCAN+SOC single point with band energies, 2 runs (12 atoms, 2×2×2 k-mesh, bands at 2 k-points): 7 to 8 s each on 4 vCPUs (AMD EPYC).", "HSE06 single point with unfolded bands (96 atoms, 1 k-point, bands at 1 k-point): 8.2 min on 16 vCPUs (AMD EPYC).", "Together these used 3.4 vCPU-hours.", "Its runs, timed or not, include those on its pure end members."]}}